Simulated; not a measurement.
{"formula": "SrFe4Al8", "space_group": "I4/mmm", "property": "Bader charges", "method": {"name": "r²SCAN, with Bader's analysis of the density", "program": "our DFT code", "known_error": "In our tests on over 100 crystals, our DFT code's and VASP's mean charges of an element differed by 0.01 e in the median, and by about 0.3 e at most, in perchlorates, where our DFT code's match a calculation with all the electrons."}, "notes": ["Sites are numbered by element in the order of the structure's list, and are given only where an element's atoms differ by 0.05 e or more.", "A Bader charge is not an oxidation state: in a salt it's usually smaller, and in an alloy it also counts how the atoms share the space.", "Our own script averages the atoms' charges, and gives any maximum of the density on a bond between two like atoms of a non-metal or metalloid to those atoms.", "Electrons between the atoms, as in an electride, count as an atom's unless the density has a maximum there.", "The remaining notes are on the crystal's structure and ground state.", "r²SCAN puts the magnetic metals Cr, Fe and Co too low in energy beside many of their compounds, so one that has been made can seem unstable, most of all where that element is among its competing phases.", "r²SCAN can give a metal moments that are too large, or that the real one lacks, and can choose the wrong order."], "structure": {"cell": {"a": 8.887, "c": 5.052}, "sites": [["Sr", "2a", 0, 0, 0], ["Fe", "8f", 0.25, 0.25, 0.25], ["Al", "8i", 0.343, 0, 0], ["Al", "8j", 0.2694, 0.5, 0]], "relaxed_in": "r²SCAN", "starting_structure": "a calculated one from the Alexandria database"}, "values": {"mean_charges_e": {"Sr": 1.2, "Fe": -1.42, "Al": 0.56}, "charges_of_unlike_sites_e": {"Al1": 0.48, "Al2": 0.64}, "mean_basin_volumes_Å3": {"Sr": 16.5, "Fe": 19.1, "Al": 13.3}}, "ground_state": {"method": "r²SCAN", "program": "our DFT code", "energy_above_hull_meV_per_atom": 13, "magnetic_order": "ferromagnetic"}, "run_times": {"this_property": ["Our DFT code, r²SCAN single point with Bader charges (13 atoms, 640 k-points, spin-polarised): 32 s on 16 vCPUs (AMD EPYC)."]}}